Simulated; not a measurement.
{"formula": "La2BeGa2O7", "space_group": "P-42_1m", "property": "relaxed structure and formation energy", "method": {"name": "r²SCAN", "program": "dft", "known_error": "On oxides and halides in our tests, it missed measured formation enthalpies by 0.07 eV per atom and volumes by 1% on average. Its competing phases and elements may have used any of our builds. Put on one zero, their energies agreed within 0.13 meV per atom in nine of ten, but about one magnetic run in fifty ended in another state."}, "notes": ["A learned potential took the relaxation's first steps, and DFT finished it. No distortion of lower symmetry was looked for, except any that an order of spins or orbitals brings, so the crystal may be unstable against one.", "The hull is built from a list of measured and predicted phases of these elements, in the same method. Most of those were relaxed by a learned potential and then loosely by DFT, which in a few left the potential's cell as it was.", "A label such as O1 counts that element's sites, in the structure's order.", "Our list of phases has no other structure of this formula, so none was compared.", "The relaxed crystal is itself among the listed phases, one from the Materials Project.", "The gap in r²SCAN is typically 20 to 30% too narrow, by our tests."], "values": {"formation_energy_eV_per_atom": -2.922, "energy_above_hull_meV_per_atom": 46, "cohesive_energy_eV_per_atom": 6.02, "band_gap_eV": 4.46, "gap_is_direct": true, "least_direct_gap_eV": 4.46, "density_g_per_cm3": 5.62, "volume_Å3_per_atom": 13.25, "magnetic_order": "none", "dimensions_of_bonding": 3, "is_polar": false, "nearest_neighbours_Å": {"Be–O": 1.67, "Ga–O": 1.82, "La–O": 2.41}, "neighbours": {"La": "8 O (6 at 2.41 to 2.53 and 2 at 2.99 Å)", "Be": "4 O at 1.67 Å [BeO₄ tetrahedron]", "Ga": "4 O (1 at 1.82, 2 at 1.84 and 1 at 1.85 Å) [GaO₄ tetrahedron, angles 100 to 119°]", "O1": "2 Ga at 1.85 Å (127° apart) and 2 La at 2.51 Å", "O2": "1 Ga at 1.82 Å and 3 La (1 at 2.41 and 2 at 2.53 Å)", "O3": "1 Be at 1.67 Å, 1 Ga at 1.84 Å and 2 La at 2.46 and 2.99 Å"}, "shortest_distances_of_other_pairs_Å": {"Be–Ga": 2.97, "La–Ga": 3.13, "Ga–Ga": 3.31, "La–La": 3.68, "La–Be": 3.86}, "lowest_mixture_of_other_formulas": [{"formula": "LaGaO3", "space_group": "Pnma", "share_of_atoms": 0.833, "formation_energy_eV_per_atom": -2.966, "structure_is_from": "the Materials Project"}, {"formula": "BeO", "space_group": "P6_3mc", "share_of_atoms": 0.167, "formation_energy_eV_per_atom": -2.978, "structure_is_from": "the Materials Project"}], "energy_above_that_mixture_meV_per_atom": 46}, "structure": {"cell": {"a": 7.782, "c": 5.249}, "sites": [["La", "4e", 0.1673, 0.6673, 0.487], ["Be", "2a", 0, 0, 0], ["Ga", "4e", 0.3496, 0.8496, 0.0299], ["O", "2c", 0, 0.5, 0.8126], ["O", "4e", 0.3653, 0.8653, 0.6846], ["O", "8f", 0.0893, 0.1474, 0.8112]], "relaxed_in": "r²SCAN", "before_relaxation": {"source": "a calculated one from the Materials Project", "space_group": "P-42_1m", "cell": {"a": 7.829, "c": 5.282}, "sites": [["La", "4e", 0.1685, 0.6685, 0.4845], ["Be", "2a", 0, 0, 0], ["Ga", "4e", 0.3509, 0.8509, 0.0316], ["O", "2c", 0, 0.5, 0.8019], ["O", "4e", 0.3662, 0.8662, 0.686], ["O", "8f", 0.0863, 0.1481, 0.8086]]}}, "notes_on_the_results": {"notes": ["Through its 8 O, La shares a face with 1 La, edges with 4 La and 3 Ga, and corners with 4 Be and 3 Ga. Through its 4 O, Be shares corners with 8 La and 4 Ga. Through its 4 O, Ga shares edges with 3 La, and corners with 3 La, 2 Be and 1 Ga (Ga–O–Ga 127°).", "The formation energy is relative to double hcp La, hcp Be, α-Ga and O₂ molecules.", "No moments survive from a start with parallel spins.", "The band gap is direct, at Γ."]}, "run_times": {"relaxation_and_ground_state": ["The learned potential PET-MAD, first guess at the structure, which DFT may not use (24 atoms): 46 s on 4 vCPUs (AMD EPYC).", "r²SCAN single point, 2 runs (24 atoms): 15 s (45 k-points, spin-polarised) and 25 s (175 k-points) on 4 vCPUs (AMD EPYC).", "r²SCAN relaxation (24 atoms, 45 k-points, 5 steps): 13 s on 16 vCPUs (Intel Xeon).", "r²SCAN single point with band energies (24 atoms, 24 k-points, bands at 38 k-points): 15 s on 16 vCPUs (Intel Xeon).", "r²SCAN single point with band energies (24 atoms, 24 k-points, bands at 13 k-points): 19 s on 4 vCPUs (Intel Xeon).", "Together these used 14 vCPU-minutes."]}}